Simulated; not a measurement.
{"formula": "RbAu(IO3)4", "space_group": "C2", "property": "band gap under pressure", "method": {"name": "r²SCAN, from cells of slightly less and more volume with the shape and atoms relaxed, at 0 K", "program": "dft", "known_error": "In our tests of r²SCAN on nine mostly stiff crystals without moments, the gap's dE/d ln V was on average 1.0 eV from the measured one and its dE/dP 7 meV per GPa, though a soft crystal's error per GPa can be many times that."}, "notes": ["The slopes leave out spin–orbit coupling, which can change them.", "The remaining notes are on the crystal's structure and ground state.", "In our tests on compounds of Rh, Ir, Pd, Pt or Au with oxygen or a halogen, the gap in r²SCAN was typically 30 to 50% narrower than HSE06's, which may itself be too wide."], "caution": "Some of these results are doubtful; see the notes after them.", "structure": {"cell": {"a": 13.637, "b": 5.549, "c": 8.395, "beta": 108.8}, "sites": [["Rb", "2a", 0, 0.0008, 0], ["Au", "2b", 0, 0.1697, 0.5], ["I", "4c", 0.1544, 0.4753, 0.3453], ["I", "4c", 0.1782, 0.4261, 0.833], ["O", "4c", 0.0297, 0.5481, 0.1996], ["O", "4c", 0.1007, 0.1513, 0.7307], ["O", "4c", 0.1185, 0.1665, 0.409], ["O", "4c", 0.15, 0.6371, 0.5292], ["O", "4c", 0.199, 0.3009, 0.04], ["O", "4c", 0.2025, 0.8355, 0.1973]], "relaxed_in": "r²SCAN", "starting_structure": "a measured one from the Crystallography Open Database"}, "values": {"gap_slope_with_pressure_meV_per_GPa": 7.8, "gap_slope_with_log_volume_eV": -0.16, "least_direct_gap_slope_with_log_volume_eV": -0.51, "hydrostatic_bulk_modulus_GPa": 20.2}, "ground_state": {"method": "r²SCAN", "program": "dft", "energy_above_hull_meV_per_atom": 0, "band_gap_eV": 2.64, "band_gap_with_spin_orbit_eV": 2.65, "magnetic_order": "none"}, "notes_on_the_results": {"notes": ["With 2% less and more volume (steps of 0.02 in ln V), and the shape and atoms relaxed, the pressure changes by +0.44 and −0.37 GPa, which is a bulk modulus of 20.2 GPa. Each 1% of volume changes a by 0.26%, b by 0.59% and c by 0.14%, and the angles too.", "The r²SCAN gap changes by +3 meV when squeezed and by −4 meV when stretched, so dE/d ln V is −0.16 eV and dE/dP is 7.8 meV per GPa.", "The least direct gap changes by +10 meV when squeezed and by −10 meV when stretched, so its dE/d ln V is −0.51 eV and its dE/dP is 25.5 meV per GPa.", "A slope of under 1 eV in the volume is within the method's error, so even its sign is unsure."]}, "run_times": {"this_property": ["r²SCAN relaxation in a fixed cell, 9 runs (18 atoms, 135 k-points): from 34 s (5 steps) to 65 s (6 steps) on 16 vCPUs (AMD EPYC), summing to 6.8 min.", "r²SCAN single point with band energies, 3 runs (18 atoms, 36 k-points): from 12 s to 15 s (both of those: bands at 53 k-points) on 16 vCPUs (AMD EPYC), summing to 40 s.", "Together these used 2.0 vCPU-hours."]}}